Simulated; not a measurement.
{"formula": "Cu6TaVTe8", "space_group": "P-4m2", "property": "piezoelectric response", "method": {"name": "r²SCAN+rVV10, from the Berry phases and stresses of strained cells, the Born charges and the vibrations at Γ, at 0 K, with the response to a field in r²SCAN", "program": "dft", "known_error": "In our tests of r²SCAN on three crystals like wurtzite, d₃₃ was 2 to 20% from the measured one, and a soft crystal's coefficients, or those whose electrons' and atoms' parts largely cancel, can be much further off."}, "notes": ["The coefficients are the independent ones of one domain, in Voigt's notation, with x along a and y in the plane of a and b. e is for a held strain, and d for a free crystal. Both change sign in the inverted crystal.", "The values leave out spin–orbit coupling.", "The remaining notes are on the crystal's structure and ground state.", "r²SCAN+rVV10 puts Cu's and Ag's filled d levels too high, so such a compound's gap is typically 0.6 to 1.1 eV too narrow, and can close."], "values": {"largest_longitudinal_e_C_per_m2": 0.13, "largest_longitudinal_d_pC_per_N": 2.7, "largest_shear_d_pC_per_N": 4.7, "size_of_hydrostatic_d_pC_per_N": 0.0, "largest_longitudinal_g_mV_m_per_N": 29.4, "largest_thickness_coupling_k2_percent": 0.3, "largest_shear_thickness_coupling_k2_percent": 0.6, "largest_clamped_film_e31f_C_per_m2": 0.12, "largest_harvesting_figure_GPa": 0.16, "e_C_per_m2": {"e15": -0.11, "e31": -0.11}, "d_pC_per_N": {"d15": -4.7, "d31": -2.3}, "elastic_constants_GPa": {"C11": 69.9, "C12": 20.8, "C13": 22.7, "C33": 67.7, "C44": 24.2, "C66": 22.3}}, "structure": {"cell": {"a": 8.306, "c": 5.872}, "sites": [["Cu", "1a", 0, 0, 0], ["Cu", "1b", 0.5, 0.5, 0], ["Cu", "4i", 0.2504, 0.2504, 0.5], ["Ta", "1c", 0.5, 0.5, 0.5], ["V", "1d", 0, 0, 0.5], ["Te", "4j", 0.2516, 0, 0.2486], ["Te", "4k", 0.239, 0.5, 0.2387]], "relaxed_in": "r²SCAN+rVV10", "starting_structure": "a guess, made by putting other elements into another crystal's structure, and relaxing or resizing it with learned potentials"}, "ground_state": {"method": "r²SCAN+rVV10", "program": "dft", "energy_above_hull_meV_per_atom": 0, "magnetic_order": "none"}, "notes_on_the_results": {"notes": ["The longitudinal e is largest in size along (x, y, z) = (0.82, 0.00, 0.58), at −0.13 C/m². Of that, +0.17 comes from the electrons with the atoms held, and −0.30 from the atoms' shifts.", "A plate's most nearly longitudinal thickness vibration has a coupling k² of up to 0.3%, with the plate's normal along (x, y, z) = (0.82, 0.00, 0.58). Along it, the static permittivity with the cell held is 10.3, and the stiffness against stretching is 70 GPa. A shear thickness vibration's k² is up to 0.6%, with the normal along (x, y, z) = (0.50, 0.50, 0.71). Its motion is along (x, y, z) = (0.71, −0.71, 0.00), with an e of 0.11 C/m² in size and a stiffness at zero field of 24.4 GPa. The static permittivity along that normal is 10.3.", "In a film that its substrate holds in the plane, the transverse coefficient e₃₁,f, which is the charge on its faces for a stretch in the plane, is up to 0.12 C/m² in size, with the film's normal along (x, y, z) = (0.56, 0.00, 0.83). With that normal, e₃₁,f is +0.12 C/m² for a stretch along (x, y, z) = (0.00, 1.00, 0.00), against +0.02 for one across that. Of the +0.12, −0.15 comes from the electrons with the atoms held, and +0.27 from the atoms' shifts. The harvesting figure e₃₁,f²/ε is up to 0.16 GPa, with the normal along (x, y, z) = (0.56, 0.00, 0.83), where the film's relative permittivity is 10.3.", "In size, the largest longitudinal d is 2.7 pC/N, along (x, y, z) = (0.82, 0.00, 0.58). The largest voltage coefficient g of a plate with electrodes on its faces, which is d over the free crystal's permittivity, both along its normal, is 29.4 mV m/N, along (x, y, z) = (0.82, 0.00, 0.58). The largest shear coefficient of any cut is 4.7 pC/N in size, with the field along c, and the shear in the plane normal to the field. The crystal isn't polar, so an equal pressure on all sides gives no polarisation."]}, "run_times": {"this_property": ["r²SCAN+rVV10 finite-difference Γ-point phonons with their ground state (16 atoms, 54 k-points): 94 s on 16 vCPUs (AMD EPYC).", "r²SCAN DFPT permittivity and Born charges with their ground state (16 atoms, 54 k-points, further k-points of its own for the field's response): 79 s on 16 vCPUs (Intel Xeon).", "r²SCAN+rVV10 single point with Berry-phase polarisation, 5 runs (16 atoms, 288 k-points): 21 s to 1.7 min each on 16 vCPUs, summing to 5.0 min.", "Together these used 2.1 vCPU-hours."]}}